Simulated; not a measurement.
{"formula": "W2MoSe2S4", "space_group": "P3m1", "property": "electric field gradients and quadrupole couplings", "method": {"name": "r²SCAN+rVV10", "program": "dft", "known_error": "In our tests on 74 crystals, 83 quadrupole couplings of various elements lay typically 10% from the measured ones, and within 25% four times in five, though small ones can be far off."}, "notes": ["The gradients are for atoms at rest. Vzz is the tensor's principal value of largest size. A coupling is the size of eQVzz/h, for the isotope's tabulated quadrupole moment Q (Stone, IAEA, INDC(NDS)-0833, 2021). A site's number counts its element's sites in the structure's order.", "Spin–orbit coupling is left out, which can move the gradients at and beside W. In our tests it moved some heavy elements' by next to nothing, and Bi's in Bi₂Se₃ by over half.", "We haven't compared a gradient at W1 and W2 with measurement, so the known error doesn't cover it.", "The remaining notes are on the crystal's structure and ground state.", "With spin–orbit coupling a gap in r²SCAN+rVV10 is usually too narrow, so it needn't be nearer the real one than the gap without."], "caution": "The crystal's structure or ground state is in some doubt; see the notes after the results.", "structure": {"cell": {"a": 3.212, "c": 19.625}, "sites": [["W", "1a", 0, 0, 0], ["W", "1a", 0, 0, 0.3575], ["Mo", "1b", "1/3", "2/3", 0.6734], ["Se", "1b", "1/3", "2/3", 0.0865], ["Se", "1b", "1/3", "2/3", 0.9135], ["S", "1a", 0, 0, 0.5948], ["S", "1a", 0, 0, 0.752], ["S", "1b", "1/3", "2/3", 0.2786], ["S", "1b", "1/3", "2/3", 0.4364]], "relaxed_in": "r²SCAN+rVV10", "starting_structure": "a calculated one from the Alexandria database"}, "values": {"sites": {"W1": {"Vzz_1e21_V_per_m2": -13.9, "asymmetry": 0.0}, "W2": {"Vzz_1e21_V_per_m2": -18.4, "asymmetry": 0.0}, "Mo": {"Vzz_1e21_V_per_m2": -8.24, "asymmetry": 0.0, "isotope": "95Mo", "quadrupole_coupling_size_MHz": 4.39, "highest_NQR_line_MHz": 1.32}, "Se1": {"Vzz_1e21_V_per_m2": -7.26, "asymmetry": 0.0}, "Se2": {"Vzz_1e21_V_per_m2": -6.87, "asymmetry": 0.0}, "S1": {"Vzz_1e21_V_per_m2": -5.75, "asymmetry": 0.0, "Vzz_axis": "along c", "isotope": "33S", "quadrupole_coupling_size_MHz": 9.64, "highest_NQR_line_MHz": 4.82}, "S2": {"Vzz_1e21_V_per_m2": -5.67, "asymmetry": 0.0, "Vzz_axis": "along c", "isotope": "33S", "quadrupole_coupling_size_MHz": 9.51, "highest_NQR_line_MHz": 4.75}, "S3": {"Vzz_1e21_V_per_m2": -5.24, "asymmetry": 0.0, "Vzz_axis": "along c", "isotope": "33S", "quadrupole_coupling_size_MHz": 8.79, "highest_NQR_line_MHz": 4.39}, "S4": {"Vzz_1e21_V_per_m2": -5.1, "asymmetry": 0.0, "Vzz_axis": "along c", "isotope": "33S", "quadrupole_coupling_size_MHz": 8.55, "highest_NQR_line_MHz": 4.28}}}, "ground_state": {"method": "r²SCAN+rVV10", "program": "dft", "energy_above_hull_meV_per_atom": 41, "magnetic_order": "none"}, "notes_on_the_results": {"notes": ["By Löwdin's projections, S1's p orbital along the axis of Vzz holds 1.55 electrons, and the two across it 1.39 each on average; S2's p orbital along the axis of Vzz holds 1.55 electrons, and the two across it 1.39 each on average; S3's p orbital along the axis of Vzz holds 1.56 electrons, and the two across it 1.40 each on average. These counts move charge from anions to cations, so they compare only between sites with like neighbours, and to about 0.03 electron. In our tests an imbalance of under 0.2 electron followed the gradient poorly.", "The remaining notes are on the crystal's structure and ground state.", "Another structure of this formula, one from the Materials Project in space group P-6m2, lies 6 meV per atom below the crystal.", "At its size, the gap in r²SCAN+rVV10 is typically 20 to 40% too narrow, by our tests, and can be under half the real one."]}, "run_times": {"this_property": ["r²SCAN+rVV10 single point with electric field gradients (9 atoms, 288 k-points): 31 s on 4 vCPUs (Intel Xeon).", "r²SCAN+rVV10 single point (9 atoms, 288 k-points): 16 s on 4 vCPUs (AMD EPYC).", "Together these used 3.1 vCPU-minutes."]}}